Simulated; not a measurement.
{"formula": "BiVO4", "space_group": "I4_1/a", "property": "relaxed structure and ground state", "method": {"name": "vdW-DF2", "program": "VASP 6.6.1", "in_general": "The crystal is relaxed with density functional theory in VASP, a plane-wave PAW code, using vdW-DF2, a nonlocal van der Waals functional, with spin. DFT starts from a learned potential's guess (PET-MAD or PET-OMat) where that lies near the starting structure, and from the starting structure too where the guess goes far. A few collinear magnetic orders are tried wherever a moment survives, and the relaxation keeps the starting symmetry unless such an order lowers it. All this is at 0 K, for perfectly ordered crystals, without zero-point energy, spin–orbit coupling or a Hubbard U. VASP gives the energies, forces and stresses, and our own optimiser moves the atoms and the cell, with the stress corrected for the finite cutoff.", "caveats": ["Spin–orbit coupling, which is left out, may narrow this gap. In our tests on 266 insulators with bismuth, pooled over methods from PBE and r²SCAN to hybrids and G₀W₀, it took 0.45 eV off the gap in the median, and up to 1.7."]}, "values": {"volume_Å3_per_atom": 13.8, "density_g_per_cm3": 6.5, "formation_energy_eV_per_atom": -2.244, "band_gap_eV": 2.22, "least_direct_gap_eV": 2.25, "magnetic_order": "none"}, "structure": {"origin_choice": 2, "cell": {"a": 5.253, "c": 12.005}, "sites": [["Bi", "4a", 0, 0.25, 0.125], ["V", "4b", 0, 0.25, 0.625], ["O", "16f", 0.1375, -0.0017, 0.2972]], "relaxed_in": "vdW-DF2", "starting_structure": "a calculated one from the Materials Project", "before_relaxation": {"space_group": "I4_1/a", "origin_choice": 2, "cell": {"a": 5.122, "c": 11.592}, "sites": [["Bi", "4a", 0, 0.25, 0.125], ["V", "4b", 0, 0.25, 0.625], ["O", "16f", 0.141, 0, 0.2959]]}}, "measured": ["Measured at 295 K, in space group C2/c: a = 7.247 Å, b = 11.697 Å, c = 5.090 Å and β = 134.22° (Sleight et al., Materials Research Bulletin, 1979; COD 9013437). The relaxed volume is 7.1% larger. The relaxed crystal is more symmetric than the measured one: its cell's shape differs by strains of up to 1.2%, and its atoms are displaced by up to 0.10 Å."], "notes_on_the_results": {"notes": ["Relaxed BiVO₄: space group I4_1/a, 12 atoms in the primitive cell, 13.80 Å³ per atom, 6.50 g/cm³", "Neighbours: Bi has 8 O (4 at 2.50 and 4 at 2.56 Å) [BiO₈ triangular dodecahedron]. V has 4 O at 1.76 Å [VO₄ tetrahedron, angles 106 to 116°]. O has 1 V at 1.76 Å and 2 Bi at 2.50 and 2.56 Å. The shortest Bi–V distance is 3.71 Å, Bi–Bi 3.99 Å and V–V 3.99 Å.", "Formation energy: −2.244 eV per atom, from rhombohedral Bi (space group R-3m), bcc V (space group Im-3m) and O₂ molecules.", "Magnetism: no moments survive from a start with parallel spins.", "Band gap (vdW-DF2): 2.22 eV, indirect, from a point near k = (0.25, 0.4, 0) to a point near k = (0.08, 0.49, 0). At their nearest, the two edges' k-points lie 0.23 Å⁻¹ apart. The least direct gap is 2.25 eV, at a point near k = (0.09, 0.45, 0.04). Spin–orbit coupling, which is left out, may narrow this gap. In our tests on 266 insulators with bismuth, pooled over methods from PBE and r²SCAN to hybrids and G₀W₀, it took 0.45 eV off the gap in the median, and up to 1.7. Here k is in the reciprocal axes of the conventional cell."]}, "run_times": {"this_calculation": ["The learned potential PET-OMat, first guess at the structure, which DFT may not use (12 atoms): 10 s on 4 vCPUs (AMD EPYC).", "VASP, vdW-DF2 single point, 2 runs (12 atoms): 93 s (128 k-points) and 1.7 min (32 k-points, spin-polarised, light settings) on 16 vCPUs (Intel Xeon).", "The learned potential PET-OMat, finite-difference Hessian to precondition DFT's relaxation (12 atoms): 12 s on 4 vCPUs (AMD EPYC).", "VASP, vdW-DF2 relaxation (12 atoms, 32 k-points, 4 steps): 3.1 min on 16 vCPUs (AMD EPYC).", "VASP, vdW-DF2 single point with band energies (12 atoms, 75 k-points, bands at 176 k-points): 4.2 min on 16 vCPUs (Intel Xeon).", "Together these used 2.8 vCPU-hours."]}}